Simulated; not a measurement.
{"formula": "Cd2SnO4", "space_group": "Pbam", "property": "relaxed structure and ground state", "method": {"name": "vdW-DF-cx", "program": "VASP 6.6.1", "in_general": "The crystal is relaxed with density functional theory in VASP, a plane-wave PAW code, using vdW-DF-cx, a nonlocal van der Waals functional, with spin. DFT starts from a learned potential's guess (PET-MAD or PET-OMat) where that lies near the starting structure, and from the starting structure too where the guess goes far. A few collinear magnetic orders are tried wherever a moment survives, and the relaxation keeps the starting symmetry unless such an order lowers it. All this is at 0 K, for perfectly ordered crystals, without zero-point energy, spin–orbit coupling or a Hubbard U. VASP gives the energies, forces and stresses, and our own optimiser moves the atoms and the cell, with the stress corrected for the finite cutoff."}, "values": {"volume_Å3_per_atom": 12.69, "density_g_per_cm3": 7.62, "formation_energy_eV_per_atom": -1.436, "band_gap_eV": 0.52, "least_direct_gap_eV": 0.54, "magnetic_order": "none"}, "structure": {"cell": {"a": 5.594, "b": 9.914, "c": 3.204}, "sites": [["Cd", "4g", 0.0615, 0.3236, 0], ["Sn", "2b", 0, 0, 0.5], ["O", "4g", 0.2366, 0.0397, 0], ["O", "4h", 0.1345, 0.8063, 0.5]], "relaxed_in": "vdW-DF-cx", "starting_structure": "a measured one from the Crystallography Open Database", "before_relaxation": {"space_group": "Pbam", "cell": {"a": 5.546, "b": 9.888, "c": 3.193}, "sites": [["Cd", "4g", 0.058, 0.32, 0], ["Sn", "2b", 0, 0, 0.5], ["O", "4g", 0.21, 0.05, 0], ["O", "4h", 0.13, 0.81, 0.5]]}}, "measured": ["Measured at an unlisted temperature: a = 5.546 Å, b = 9.888 Å and c = 3.193 Å (Trömel, Zeitschrift für anorganische und allgemeine Chemie 371, 237, 1969; COD 1522049). The relaxed volume is 1.5% larger. In the measured cell, the relaxed fractional coordinates put every atom within 0.18 Å of its measured place."], "notes_on_the_results": {"notes": ["Relaxed Cd₂SnO₄: space group Pbam, 14 atoms in the primitive cell, 12.69 Å³ per atom, 7.62 g/cm³", "Neighbours: Cd has 7 O (6 at 2.27 to 2.42 and 1 at 2.98 Å). Sn has 6 O (2 at 2.06 and 4 at 2.12 Å) [SnO₆ octahedron, angles 82 to 98°]. O1 has 2 Sn at 2.12 Å and 3 Cd (1 at 2.27, 1 at 2.42 and 1 at 2.98 Å). O2 has 1 Sn at 2.06 Å and 4 Cd (2 at 2.33 and 2 at 2.34 Å). The shortest Cd–Cd distance is 3.16 Å, Sn–Sn 3.20 Å and Cd–Sn 3.41 Å.", "DFT ends in this structure both from the starting structure and from a learned potential's guess.", "Formation energy: −1.436 eV per atom, from hcp Cd (space group P6_3/mmc), white Sn (space group I4_1/amd; vdW-DF-cx puts this form 56 meV per atom lower than grey Sn) and O₂ molecules.", "Magnetism: no moments survive from a start with parallel spins.", "Band gap (vdW-DF-cx): 0.52 eV, indirect, from the zone-boundary point k = (0, 0, 0.5) to Γ. The least direct gap is 0.54 eV, at Γ. Here k is in the reciprocal axes of the conventional cell."]}, "run_times": {"this_calculation": ["VASP, vdW-DF-cx single point, 5 runs (14 atoms): from 60 s (24 k-points, spin-polarised, light settings) to 2.0 min (128 k-points) on 16 vCPUs, summing to 7.9 min.", "The learned potential PET-OMat, finite-difference Hessian to precondition DFT's relaxation, 2 runs (14 atoms): 9 to 10 s each on 4 vCPUs (AMD EPYC).", "VASP, vdW-DF-cx relaxation, 2 runs (14 atoms): 2.5 min (60 k-points, 3 steps) and 5.0 min (24 k-points, 6 steps) on 16 vCPUs.", "VASP, vdW-DF-cx single point with band energies (14 atoms, 112 k-points, bands at 172 k-points): 5.2 min on 16 vCPUs (AMD EPYC).", "Together these used 5.5 vCPU-hours."]}}